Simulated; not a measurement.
{"step": "SiH3CH3* → SiH2CH3* + H*", "covered_by": "CO*, 12 in the cell, or 9.6 a nm²", "face": "tetragonal WSi₂(112)", "about": "Part of a network of reactions for the thermal atomic layer deposition of WSi2 on itself. The slab was cut from the crystal at rev-vdW-DF2's lattice (a = 3.226, c = 7.858 Å), and is 8.4 Å thick, with its lowest 57% of atoms held and Si outermost. In rev-vdW-DF2 it had the lowest surface energy of 19 endings of 9 low-index faces that aren't polar, each in its smallest cell, at chemical potentials midway between those of the film's equilibria with its two neighbouring solids. In rev-vdW-DF2's tests of this slab with Cl, CO and an adatom, a finer k-mesh than the energies' moved an energy of adsorption by up to 0.005 eV (0.3%), a wider cell (where the site was the same) by 0.04 eV (2.4%), and more held layers by 0.09 eV (5.5%), where the percentages are of those energies' mean size. Its outer atoms shift off their symmetric places, in patterns that lie within 0.02 eV a cell of one another. The film is taken to be this form of the crystal, though it may grow in another, or be amorphous.", "method": "Plane-wave PAW DFT in our DFT code. rev-vdW-DF2 made the structures and vibrations, from starts that learned potentials proposed, and r²SCAN+rVV10, optB88-vdW and RPBE are single points on those structures. optB88-vdW is close kin to rev-vdW-DF2, so their agreement shows little. RPBE has no dispersion, so it binds large fragments too weakly, to the slab and to each other. A star marks what is adsorbed. Energies are electronic, with no zero-point energy unless they say so. PET-MAD ran with D3 dispersion. The slab is W24Si60, with its lowest 48 atoms held, in a cell of 1.24 nm² by 30 Å, with a dipole correction. Its k-mesh is 2×2 shifted for structures and 3×3 for energies, which are extrapolated from a Gaussian smearing of 0.2 eV. Each energy had a search for lower electronic states. rev-vdW-DF2's also tested for a magnet, and the other methods have spin only where it found one. In a bond or a structure the slab's atoms are marked (s) and the layer's (l), and z is from the slab's highest atom under the layer alone. Atoms count as bonded within 1.22 times the sum of their covalent radii plus 0.1 Å, and hollows of different stacking aren't told apart. Wavenumbers are with the slab held still, so by the reduced mass the stretch of a bond to one of its atoms is too low, by up to about half where that atom is much the lighter. The layer is held still too, so the stretch of a heavy atom's bond to one of its light atoms can be several times too low. The layer's copies are spectators, and whatever the equation names is added to them. Every structure has that same count, which stay whole on the slab but are arranged anew, and its energy is taken against the layer alone, as its own search arranged it, which needn't be the lowest way. What is added can squeeze the spectators into the rest of a small cell, which can cost more than on a wide face at this coverage. Only a metal atom that is added, bare or in a complex, may bond to spectators, and not if one of its ligands is their like. Any other bond to one counts as another species, and so as another step. Whether such a layer would form, or last at a process's temperature, isn't tested here. Each reactant and product is at its lowest found, in a cell of its own with the whole layer. But SiH3CH3* was sought by landing the free molecule, so a lower form may lie behind a barrier. A path may pass through such a form, and the values still count from the given one.", "the_layer_alone_in_rev-vdW-DF2": {"copies_by_their_bonds": {"C to 2 Si": 5, "C to 1 W": 3, "C to 1 Si and 1 W": 3, "C to 1 Si": 1}, "it_rebuilds_the_face": "It moves atoms of the slab by up to about 1.7 Å."}, "search": "The learned potential PET-MAD began 18 scans and 40 guesses with the bonds half made, tried tops in 96 further arrangements of the spectators, and refined the lowest.", "known_errors": ["Against 15 barriers of small molecules on Ru, Rh, Ir and NiAl, derived from measurements (three are those of functionals that match molecular beams, one of them RPBE), the mean absolute error was 0.41 eV (46% of the mean size) in rev-vdW-DF2, 0.50 (55%) in r²SCAN+rVV10, 0.35 (39%) in optB88-vdW and 0.16 (18%) in RPBE. On average rev-vdW-DF2 put the 7 from the gas 0.56 eV (77%) too low, the 5 splittings on the surface 0.29 eV (31%) too low and the 3 recombinations 0.28 eV (22%) too high. In rev-vdW-DF2, 29 differences between them of over 0.2 eV (0.87 on average) were 58% off, and 86% had the right sign. So rev-vdW-DF2 missed our pass mark (0.2 eV and 25%, with differences under 50% off and 85% right in sign). RPBE met it. Trends between faces are barely tested. No measured case had a halogen, a precursor or a large ligand, or was on Mo or a silicide.", "That check is of clean faces. Among spectators only two values were checked, water's binding among O on Ru and CO's barrier to burning among O on Rh (with 0.44 of a layer, against the measured 0.5), and the mean absolute error was 0.18 eV (20% of the mean size) in rev-vdW-DF2, 0.33 (37%) in r²SCAN+rVV10, 0.18 (21%) in optB88-vdW and 0.27 (30%) in RPBE. These are too few for a pass.", "A lower arrangement may exist. A fragment that is no step's reactant has seldom had such a start.", "Of 161 random states and tops on covered faces, a search twice as long from another seed found one lower by over 0.1 eV for 29 (18%), by 1.12 eV at most, and only a higher one for 25. It found one for 1 of the 2 that had none.", "In 14 random cases with no spin in the narrower cells, VASP's r²SCAN+rVV10 gave the saddles' heights over their two ends within 0.008 eV of this program's on average (1.0% of their mean size), and 0.04 eV at worst."], "outcome": "Its barrier is unknown, which doesn't show that the step is slow. At the top that was found, a spectator had reacted or been pushed off, or an atom of the slab had left its site. That may mean that the layer leaves it no room or reacts with it, or only that the search failed.", "reaction_energy_eV": {"clean": {"rev-vdW-DF2": -1.17, "r²SCAN+rVV10": -1.35, "optB88-vdW": -1.15, "RPBE": -1.19}}, "doubts": ["Some of these results are doubtful; see the notes after them."], "notes_on_the_results": {"doubts": ["SiH3CH3*, with the layer, moves an atom of the slab by about 1.63 Å, so it doesn't simply lie on the face as that was cut.", "SiH2CH3*, with the layer, moves an atom of the slab by about 1.96 Å, so it doesn't simply lie on the face as that was cut.", "In rev-vdW-DF2 1 of 5 starts of SiH2CH3* on the clean face didn't stay as they were. The lowest of those became SiHCH3* + H*, 0.37 eV below the given state, which may be short-lived.", "H*, with the layer, moves an atom of the slab by about 1.58 Å, so it doesn't simply lie on the face as that was cut.", "The layer itself may not last. In rev-vdW-DF2 a structure of it in which one of the slab's atoms left its site lay 1.03 eV lower, and was set aside."]}, "run_times": ["a search for a fragment's layers with the learned potential PET-MAD (140 atoms): 8,206 s on 16 vCPUs (AMD EPYC).", "anneals by molecular dynamics, and relaxations with a learned potential, and not DFT (108 atoms): 87 s on one shared H100.", "relaxations with a learned potential, and not DFT (108 atoms): 2 s on one shared H100.", "rev-vdW-DF2 relaxation of a slab in our DFT code, 4 runs (108 atoms): 245 to 382 s each on 16 vCPUs (AMD EPYC).", "rev-vdW-DF2 single point on a slab in our DFT code, with a search for lower electronic states, 4 runs (108 to 116 atoms): 23 to 722 s each on 16 vCPUs (AMD EPYC, Intel Xeon).", "a search for a fragment's poses with the learned potential PET-MAD (92 atoms): 195 s on 16 vCPUs (AMD EPYC).", "a search for a step's saddles with the learned potential PET-MAD, 2 runs (92 to 116 atoms): 1,197 to 2,093 s each on 16 vCPUs (AMD EPYC, Intel Xeon).", "a search for a fragment's poses among spectators with the learned potential PET-MAD (116 atoms): 898 s on 16 vCPUs (Intel Xeon).", "rev-vdW-DF2 search for a saddle and its ends in our DFT code, with the learned potential PET-MAD choosing the steps (116 atoms): 3,319 s on 16 vCPUs (Intel Xeon).", "r²SCAN+rVV10 single point on a slab in our DFT code, with a search for lower electronic states, 2 runs (108 to 116 atoms): 241 to 300 s each on 16 vCPUs (Intel Xeon).", "optB88-vdW single point on a slab in our DFT code, with a search for lower electronic states, 2 runs (108 to 116 atoms): 69 to 85 s each on 16 vCPUs (Intel Xeon).", "RPBE single point on a slab in our DFT code, with a search for lower electronic states, 2 runs (108 to 116 atoms): 48 to 68 s each on 16 vCPUs (AMD EPYC, Intel Xeon).", "rev-vdW-DF2 force constants of an adsorbate by finite differences in our DFT code, 2 runs (116 atoms): 557 to 676 s each on 16 vCPUs (Intel Xeon)."]}